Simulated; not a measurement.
{"formula": "NiRhIrPd", "space_group": "P4mm", "property": "band gap", "method": {"name": "HSE06, without phonons or spin–orbit coupling", "program": "dft", "known_error": "In our tests HSE06 closed several narrow gaps, of up to 0.3 eV, and an optical one of 0.75 eV. A zero can also be false where the real crystal has a lower symmetry."}, "notes": ["The remaining notes are on the crystal's structure and ground state.", "r²SCAN can give a metal moments that are too large, or that the real one lacks, and can choose the wrong order."], "caution": "The crystal's structure or ground state is in some doubt; see the notes after the results.", "values": {"band_gap_eV": 0.0}, "structure": {"cell": {"a": 2.701, "c": 7.352}, "sites": [["Ni", "1a", 0, 0, 0], ["Rh", "1a", 0, 0, 0.4823], ["Ir", "1b", 0.5, 0.5, 0.2307], ["Pd", "1b", 0.5, 0.5, 0.7556]], "relaxed_in": "r²SCAN", "starting_structure": "a calculated one from the Alexandria database"}, "ground_state": {"method": "r²SCAN", "program": "dft", "energy_above_hull_meV_per_atom": 51, "band_gap_eV": 0.0, "band_gap_with_spin_orbit_eV": 0.0, "magnetic_order": "antiferromagnetic", "kind_of_order_is_decided_in_this_method": false}, "notes_on_the_results": {"notes": ["The remaining notes are on the crystal's structure and ground state.", "The magnetic order is undecided, since the lowest states are too close to rank with confidence."]}, "run_times": {"this_property": ["HSE06 single point with band energies (8 atoms, 162 k-points, bands at 12 k-points, spin-polarised): 46 s on 16 vCPUs (AMD EPYC).", "HSE06 single point (8 atoms, 162 k-points, spin-polarised): 22 s on 16 vCPUs (AMD EPYC).", "Together these used 18 vCPU-minutes."]}}